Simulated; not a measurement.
{"formula": "SrLaMgNbO6", "space_group": "I-4", "property": "Seebeck coefficient against doping and temperature", "of": {"carriers": "holes"}, "method": {"name": "Boltzmann equation at a constant relaxation time, on r²SCAN's bands with spin–orbit coupling", "program": "The DFT code and BoltzTraP2 26.3.1", "known_error": "In our only tests with gaps over 1 eV in r²SCAN, on three oxides and TiCoSb, whose gaps reach 2.2 eV, it fell short of all 14 measured coefficients, typically by a third."}, "notes": ["BoltzTraP2 interpolated the bands from 158 k-points that symmetry leaves distinct, and misses further points near the edges by about 1 meV.", "Each mass is that of one parabolic band with as many holes and the same conductivity or Seebeck coefficient.", "The values without an axis are for grains of all orientations side by side.", "While one sign of carrier conducts, the coefficient depends on how the relaxation time changes with energy, and not on its length. The second set of values has scattering in proportion to the density of states, which in doped crystals missed measurements by more, nearly always falling short, and sometimes had the wrong sign.", "Doping only moves the Fermi level in the static crystal's bands, which is crude at 10²¹ per cm³. Phonon drag and polarons are left out, and whether the crystal can be so doped or so heated isn't calculated.", "The remaining notes are on the crystal's structure and ground state.", "In a wide-gap oxide of Ti, V, Nb, Ta, Mo or W, the gap in r²SCAN is typically 0 to 15% below the measured edge of absorption, by our tests."], "caution": "Some of these results are doubtful; see the notes after them.", "values": {"net_doping_per_cm3": [1e+18, 1e+19, 1e+20, 1e+21], "seebeck_coefficient_microvolt_per_K": {"300 K": [717, 519, 326, 160], "600 K": [822, 624, 427, 235], "900 K": [873, 675, 477, 281]}, "seebeck_coefficient_with_scattering_by_density_of_states_microvolt_per_K": {"300 K": [598, 401, 211, 67], "600 K": [733, 534, 338, 156], "900 K": [805, 607, 410, 219]}, "seebeck_coefficient_by_axis_microvolt_per_K": {"a": {"300 K": [704, 506, 313, 148], "600 K": [816, 618, 420, 230], "900 K": [874, 676, 478, 283]}, "c": {"300 K": [747, 549, 356, 181], "600 K": [834, 636, 438, 242], "900 K": [872, 674, 475, 278]}}, "conductivity_over_relaxation_time_1e18_per_ohm_m_s": {"300 K": [0.011, 0.11, 1.0, 8.7], "600 K": [0.0067, 0.067, 0.66, 6.1], "900 K": [0.005, 0.049, 0.49, 4.7]}, "conductivity_over_relaxation_time_by_axis_1e18_per_ohm_m_s": {"a": {"300 K": [0.011, 0.11, 1.1, 8.5], "600 K": [0.0064, 0.064, 0.63, 5.7], "900 K": [0.0047, 0.047, 0.46, 4.4]}, "c": {"300 K": [0.0096, 0.096, 0.96, 9.2], "600 K": [0.0073, 0.073, 0.72, 6.9], "900 K": [0.0055, 0.055, 0.55, 5.3]}}, "fermi_level_below_the_valence_band_top_eV": {"300 K": [-0.14, -0.08, -0.02, 0.05], "600 K": [-0.36, -0.25, -0.13, 0.0], "900 K": [-0.61, -0.43, -0.26, -0.07]}, "conductivity_mass_in_electron_masses": {"300 K": [2.7, 2.7, 2.7, 3.2], "600 K": [4.2, 4.2, 4.3, 4.6], "900 K": [5.7, 5.7, 5.7, 6.0]}, "seebeck_mass_in_electron_masses": {"300 K": [5.7, 5.7, 5.8, 6.7], "600 K": [6.4, 6.4, 6.4, 6.4], "900 K": [6.3, 6.3, 6.3, 6.3]}, "highest_power_factor_over_relaxation_time_1e10_W_per_m_K2_s": {"300 K": 22, "600 K": 34, "900 K": 37}, "doping_at_that_power_factor_per_cm3": {"300 K": 1e+21, "600 K": 1e+21, "900 K": 1e+21}, "seebeck_coefficient_at_that_power_factor_microvolt_per_K": {"300 K": 160, "600 K": 235, "900 K": 281}, "gap_of_these_bands_eV": 4.03}, "structure": {"cell": {"a": 5.595, "c": 8.054}, "sites": [["Sr", "2a", 0, 0, 0], ["La", "2b", 0, 0, 0.5], ["Mg", "2c", 0, 0.5, 0.25], ["Nb", "2d", 0, 0.5, 0.75], ["O", "4f", 0, 0.5, 0.5041], ["O", "8g", 0.1883, 0.1996, 0.7405]], "relaxed_in": "r²SCAN", "starting_structure": "a calculated one from the Alexandria database"}, "ground_state": {"method": "r²SCAN", "program": "dft", "energy_above_hull_meV_per_atom": 1, "magnetic_order": "none"}, "notes_on_the_results": {"notes": ["The bands have a gap of 4.03 eV, against a gap of 4.04 eV without spin–orbit coupling. r²SCAN puts empty f bands too low and filled ones too high, so these results would be unreliable if the narrow f bands of La lay near a band edge, which this calculation doesn't tell.", "Within 0.3 eV of their top, the valence bands have maxima at Γ (one valley, shared by 2 bands), at the zone-boundary point k = (0.5, 0.5, 0) (2 valleys, 0.05 eV lower), at a point near k = (0.15, 0.03, 0.89) (one valley, in one spin–orbit branch, 0.14 eV lower), at the zone-boundary point k = (0, 0, 1) (one valley, in one spin–orbit branch, 0.15 eV lower) and further off at other points. Here k is in the reciprocal axes of the conventional cell. Valleys with a barrier of under 15 meV between them count as one. Where the coupling parts the spins, a valley that is named for a point may lie beside it.", "The highest power factor is sought among the dopings of 10¹⁷ to 10²¹ per cm³ that give the coefficient the carriers' own sign, and leave the Fermi level within 0.5 eV of the gap. At 300, 600 and 900 K it is still rising at one of those limits."]}, "run_times": {"this_property": ["r²SCAN+SOC single point with band energies, 2 runs (10 atoms, 4×4×4 k-mesh): 15 s (bands at 48 k-points) and 34 s (bands at 139 k-points) on 16 vCPUs (Intel Xeon).", "r²SCAN+SOC single point with band energies (10 atoms, 4×4×4 k-mesh, bands at 3 k-points): 22 s on 4 vCPUs (Intel Xeon).", "BoltzTraP2, band interpolation and Boltzmann transport (10 atoms, 26 bands, 158 irreducible k-points): 11 s on 4 vCPUs (AMD EPYC).", "BoltzTraP2, band interpolation and search for valleys (10 atoms, 26 bands, 158 irreducible k-points): 5 s on 4 vCPUs (AMD EPYC).", "Together these used 16 vCPU-minutes."]}}